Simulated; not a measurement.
{"formula": "CoMnSe4", "space_group": "P2/m", "property": "band gap", "method": {"name": "HSE06, without phonons or spin–orbit coupling", "program": "dft", "known_error": "In our tests HSE06 left no gap in two magnets that are measured to have one of about 1 eV or more."}, "notes": ["The calculation keeps the crystal's symmetry, so it could miss a gap that needs orbitals or charges to order, or atoms to pair.", "The remaining notes are on the crystal's structure and ground state.", "Without a U, r²SCAN+rVV10 can turn an insulating sulfide or selenide with moments into a metal, as r²SCAN did GaV₄S₈ in our tests, though most such metals had no gap in HSE06 either.", "r²SCAN+rVV10 can give a metal moments that are too large, or that the real one lacks, and can choose the wrong order."], "structure": {"cell": {"a": 5.436, "b": 3.507, "c": 6.058, "beta": 90.32}, "sites": [["Co", "1a", 0, 0, 0], ["Mn", "1f", 0, 0.5, 0.5], ["Se", "2m", 0.2491, 0, 0.3247], ["Se", "2n", 0.2383, 0.5, 0.846]], "relaxed_in": "r²SCAN+rVV10", "starting_structure": "a calculated one from the Alexandria database"}, "values": {"band_gap_eV": 0.0}, "ground_state": {"method": "r²SCAN+rVV10", "program": "dft", "energy_above_hull_meV_per_atom": 45, "band_gap_eV": 0.0, "magnetic_order": "ferromagnetic"}, "notes_on_the_results": {"notes": ["Neither spin has a gap at the Fermi level in HSE06."]}, "run_times": {"this_property": ["HSE06 single point with band energies, 2 runs (6 atoms, 144 k-points, bands at 8 k-points, spin-polarised): 53 to 55 s each on 16 vCPUs (AMD EPYC).", "PBEsol+U single point, 6 runs (6 atoms, 24 k-points, spin-polarised): 6 to 9 s each on 4 vCPUs (AMD EPYC), summing to 46 s.", "PBEsol+U search for the lowest filling of the orbitals (6 atoms, 24 k-points, spin-polarised, light settings): 63 s on 4 vCPUs (AMD EPYC).", "Together these used 36 vCPU-minutes."]}}